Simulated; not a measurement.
{"compound": "Ni(C5H5)2", "formula": "C10H10Ni", "g_per_mol": 188.9, "ligands_with_charges_guessed_from_their_bond_lengths": {"C5H5": "c1cc[cH-]c1, bound by 5 C"}, "crystal": "The start is a measured structure (at 298 K, Miyamoto and Takamizawa, 2015, doi:10.1039/c4dt03922j; COD 7033933). Some of its sites were disordered, and only one of each was kept. As it's used here, it's in P2_1/c and is made of molecules, with 2 C10H10Ni in a primitive cell.", "method": "Plane-wave PAW DFT in VASP 6.6.1, at 520 eV, without spin–orbit coupling. rev-vdW-DF2 relaxed the crystal, with its cell and in its starting symmetry unless a mode at Γ proved clearly unstable, and the free molecule. r²SCAN-D4, r²SCAN+rVV10 and, in all but the dearest crystals, PBE0-D4 are single points on those structures. The compound is taken to stay this crystal and to evaporate whole: melting, other crystal forms, the loss of a ligand and decomposition weren't calculated, so a value doesn't show that it can be sublimed. Each molecule is in a cube that keeps it over 9 Å from its images, with a dipole correction. The crystal's k-mesh is 3×2×2 for its energies, in a primitive cell of 5.7×8.1×8.5 Å. PBE0's exact exchange is cut off at 7 Å in both phases. No larger or smaller molecule was tried in the vapour. Every method shares rev-vdW-DF2's harmonic vibrations. The crystal has no thermal expansion or disorder, which overstates the entropy of sublimation and the pressure. The gas is ideal, with one conformer and any mirror image. Above its melting point the real pressure is the liquid's, which is lower. The vibrations come from finite differences, of 0.015 Å in the gas and 0.015 Å in the crystal, in a cell of 168 atoms at one k-point, with Phonopy and no dipole–dipole correction. Imaginary modes count as real, and none as under 8 cm⁻¹. By our own approximation, each group that can turn has a weak further spring, so that its entropy tends to a free rotor's and doesn't grow without limit.", "known_errors": ["In a check against measurements, rev-vdW-DF2 met our marks for enthalpies and temperatures, but missed our mark for changes between like compounds. They're mostly halides, carbonyls, cyclopentadienyls and β-diketonates, with no amide or alkoxide. Some vibrations, single points and gases' shapes were redone after its first scores.", "On 69 measured crystals the enthalpy's mean error was 13% in rev-vdW-DF2, 13% in r²SCAN-D4, 19% in r²SCAN+rVV10 and 11% in PBE0-D4, with biases of +8%, +3%, +17% and +3%. Part of that is the measurements', as two of one compound differ by 13% on average, in the 39 that have several. In rev-vdW-DF2 the change between 92 like pairs was off by 14 kJ/mol (81% of its mean size), with the right sign in 40 of the 53 changes of 10 kJ/mol or more.", "On 29, the kelvins at which a measured pressure is reached were off by 8%, 12%, 8% and 12%, in that order of methods, and the pressures by a mean 1.0, 1.6, 1.0 and 1.7 powers of ten. For the 16 metal-organics, hypothetical packings included, log10 of the calculated pressure over the measured one averaged +1.2, +1.9, +0.1 and +2.4, and 9 M(acac)3's entropies of sublimation were 12 to 20% too high, which r²SCAN+rVV10's high enthalpies offset.", "Hypothetical packings were off by 24% in 25 enthalpies and 15% in 6 temperatures, in rev-vdW-DF2. The worst temperature, ZrBr4's, was off by -44%.", "A second DFT program, our DFT code, repeated 44 early crystals' static energies on the same structures. It differed by a mean 1.5% in r²SCAN+rVV10, but was always lower in rev-vdW-DF2: by 4 to 7% for compounds with carbon, and by up to 18% for halides.", "In small crystals, 680 eV (six tested) or finer grids (five) moved the static energies by 0.6% at most. Another 3 Å on the least vacuum and the mesh's least repeat (eleven) moved them by up to 0.3%, or 2% in SbI3. A larger cell for the vibrations moved six crystals' entropies by up to 1.6%, and their lowest optical modes by up to 7%, but in 39 whose first cell had forces of over 0.04 eV/Å it moved the entropy by up to 6%, and in 17 of those a low mode by 10 to 58%. ", "For a random 30 early molecules of over 35 atoms, a longer search of the gas's shapes, from another seed, gained at most 0.6 kJ/mol (0.3% of the static energy). "], "spin": {"net_unpaired_electrons": "2", "about": "The lowest that was found in r²SCAN, for the molecule in its starting shape. It's held in both phases, with the crystal's molecules parallel.", "others_in_kJ_per_mol_above_it": {"0": 96}}, "sublimation": [{"change": "Ni(C5H5)2, crystal → Ni(C5H5)2, gas", "static_energy_kJ_per_mol": {"rev-vdW-DF2": 83.8, "r²SCAN-D4": 76.4, "r²SCAN+rVV10": 87.4, "PBE0-D4": 74.9, "range": "12.5 kJ/mol, 16% of their mean size"}, "enthalpy_at_298_K_kJ_per_mol": {"rev-vdW-DF2": 77.6, "r²SCAN-D4": 70.2, "r²SCAN+rVV10": 81.3, "PBE0-D4": 68.8, "range": "12.5 kJ/mol, 17% of their mean size"}, "entropy_at_298_K_and_1_bar_J_per_mol_K": 180, "zero_point_change_kJ_per_mol": -3.8}], "vapour_pressure_over_the_crystal": {"°C": [0, 25, 50, 100], "log10_Pa": {"r²SCAN-D4": [1.0, 2.1, 3.1, 4.6], "r²SCAN+rVV10": [-1.1, 0.2, 1.3, 3.0], "PBE0-D4": [1.3, 2.4, 3.3, 4.8]}, "K_at_which_it_is_133_Pa_(1_Torr)": {"rev-vdW-DF2": 330, "r²SCAN-D4": 299, "r²SCAN+rVV10": 346, "PBE0-D4": 293, "range": "53 K, 17% of their mean size"}}, "parts_of_the_first_static_energy_kJ_per_mol": {"parting_the_rigid_molecules_in_rev-vdW-DF2": 84.7, "their_relaxing_in_the_gas_in_rev-vdW-DF2": -0.9, "the_D4_term_of_r²SCAN-D4": 46.4, "the_D4_term_of_PBE0-D4": 78.6}, "in_rev-vdW-DF2": {"mean_bonds_Å": {"measured": {"Ni–C": 2.173}, "relaxed_crystal": {"Ni–C": 2.174}, "gas": {"Ni–C": 2.174}}, "crystal": {"density_g_per_cm3": 1.607, "short_contacts_between_molecules_Å": {"C···H": 2.72, "H···H": 2.38, "C···C": 3.52, "Ni···C": 4.34}, "lowest_optical_modes_at_Γ_cm-1": "40 42 58 67 71 83 83 84 90 91 103 135", "space_group": "P2_1/c", "hall_symbol": "-P 2ybc", "cell_Å_and_degrees": [5.651, 8.135, 10.057, 90.0, 122.417, 90.0], "fractional_sites": "Ni 0.5000 0.5000 0.0000; C 0.5914 0.2421 0.0468; C 0.8252 0.3222 0.0560; C 0.5572 0.3100 0.1666; C 0.9343 0.4396 0.1809; C 0.7691 0.4319 0.2493; H 0.4583 0.1487 0.9615; H 0.9020 0.2999 0.9788; H 0.3967 0.2762 0.1902; H 0.1083 0.5236 0.2158; H 0.7972 0.5079 0.3459"}, "gas": {"Ni(C5H5)2": {"search": "The learned potential OrbMol-v2 relaxed 16 shaken starts, with any groups turned, and no other isomer tried. DFT relaxed the shape that it has in the crystal's start, and the potential's lowest. The second ended lower, by 0.3 kJ/mol. One ring was then turned halfway to its next atom and it was relaxed again, which gained under 0.3 kJ/mol, if anything.", "ligand_atoms_at_bonding_distance": "Ni has 10 C", "dipole_D": 0.0, "symmetry_within_0.3_Å": {"symmetry_number": 10}, "lowest_modes_cm-1": "14 116 116 159 159 246 247 247 350 577 577 587", "structure_Å": "Ni 0.000 0.000 0.000; C 0.805 1.868 -0.767; C -0.603 1.833 -1.000; C 1.020 1.808 0.643; C -1.258 1.753 0.265; C -0.255 1.737 1.281; C -0.487 -1.766 -1.169; C -1.142 -1.847 0.096; C 0.921 -1.732 -0.936; C -0.139 -1.862 1.112; C 1.136 -1.791 0.474; H 1.579 1.917 -1.530; H -1.090 1.852 -1.972; H 1.986 1.805 1.143; H -2.332 1.699 0.427; H -0.431 1.670 2.352; H -0.975 -1.725 -2.140; H -2.217 -1.878 0.259; H 1.694 -1.660 -1.698; H -0.316 -1.907 2.184; H 2.101 -1.772 0.975"}}}, "doubts": ["Some of these results are doubtful; see the notes after them."], "notes_on_the_results": {"doubts": ["Free Ni(C5H5)2 has 1 mode under 15 cm⁻¹ in size. Unless it's only a group's turning, such a mode swings too far in the harmonic model, and each may overstate the pressure two to four times."]}, "run_times": ["r²SCAN single point on a molecule, to choose its spin, in VASP, 2 runs (21 atoms): 59 to 140 s each on 16 vCPUs (AMD EPYC).", "rev-vdW-DF2 relaxation of a crystal and its cell in VASP (42 atoms): 982 s on 16 vCPUs (AMD EPYC).", "rev-vdW-DF2 force constants of a crystal by finite differences in VASP, 2 runs (168 atoms): 3,458 to 3,615 s each on 16 vCPUs (AMD EPYC).", "phonons and free energies from the force constants, in Phonopy (42 atoms): 3 s on 4 vCPUs (AMD EPYC).", "single points on a crystal, up to r²SCAN+rVV10, in VASP (42 atoms): 268 s on 16 vCPUs (AMD EPYC).", "single points on a crystal, up to PBE0, in VASP (42 atoms): 2,651 s on 16 vCPUs (AMD EPYC).", "rev-vdW-DF2 single point on a molecule in its crystal's shape, in VASP (21 atoms): 103 s on 16 vCPUs (AMD EPYC).", "a search of a molecule's shapes, with the learned potential OrbMol-v2 (21 atoms): 39 s on 8 vCPUs (AMD EPYC).", "rev-vdW-DF2 relaxation of a molecule in VASP, 3 runs (21 atoms): 198 to 611 s each on 16 vCPUs (AMD EPYC, Intel Xeon).", "rev-vdW-DF2 force constants of a molecule by finite differences in VASP (21 atoms): 629 s on 16 vCPUs (AMD EPYC).", "single points on a molecule, up to r²SCAN+rVV10, in VASP (21 atoms): 329 s on 16 vCPUs (Intel Xeon).", "single points on a molecule, up to PBE0, in VASP (21 atoms): 224 s on 16 vCPUs (AMD EPYC)."]}